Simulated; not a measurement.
{"film": "amorphous Ga₂O₃", "defect": "one H in an oxygen vacancy", "method": "Plane-wave PAW DFT in VASP 6.6.1, with the potentials In_d, Ga_d_GW, Zn, O and H, at 450 eV, in a periodic amorphous cell of about 72 metal atoms, made self-consistent at the one k-point (¼, ¼, ¼). Each run begins with a rough one in PBEsol, which in a charged cell gives a BRMIX warning, as it starts from neutral atoms. Every run is a single point at a structure that r²SCAN relaxed in our DFT code, in a cell that a learned potential had quenched. A defect's structure is a minimum from a search about one site. It needn't be the lowest there, nor its charge the stable one. The cell has one defect for about 100 O, and a uniform background cancels any charge. Its O are matched to the perfect film's by the least movement, which also names any vacant site, and a distance from the defect is from the nearest of that site and its H. r²SCAN and LAK are meta-GGAs, and HSE06 is a screened hybrid. A quadrupole coupling, as NMR sees it, is C_Q = eQV_zz/h, where V_zz is the largest principal value in size of the electric field gradient at the nucleus, with the atoms at rest and no spin. η is that tensor's asymmetry, from 0 to 1, and near 1 the sign of C_Q means little. Q is 2.85783 for ²H, −25.58 for ¹⁷O, 772 for ¹¹⁵In, 107 for ⁷¹Ga and 122 for ⁶⁷Zn, in mb (Pyykkö, Mol. Phys. 116, 1328, 2018), the last good to 8%. The cores are frozen, so their polarisation is left out. The atoms described are any H, any hydroxyl's O, the nearest metal to any H on metal and, where electrons are trapped, the nearby metal or pair of metals whose spheres gain most s electrons in r²SCAN. Beside an H, those must also match the metals that hold the electrons in our DFT code. If that leaves no O or no metal, the most changed one is added, which is that within 4 Å whose 1s level the defect moves most, up or down. In, Ga and Zn count as bonded to O within 2.65, 2.35 and 2.5 Å, and to H within 2.45, 2.2 and 2.25, and H to O within 1.3.", "film's_making": "The film is modelled by 8 cubic, periodic and stoichiometric cells of 180 atoms, with no surface and no hydrogen of their own. A learned potential cooled each from a melt, at 10 K/ps from 1,900 to 700 K, at no pressure. r²SCAN relaxed the cells to zero pressure, though a cube keeps a shear stress of about 1 GPa, and aged them: it put a vacancy (neutral, and +2) or a proton at each O, or a hydride beside each metal atom, relaxed, undid that and relaxed again, and kept any form that was over 0.04 eV lower with no O–O or metal–metal bond. A wider search can still find lower ones. A sputtered or ALD film isn't made so, and its structure may differ.", "known_errors": "Against PySCF's r²SCAN with all electrons in 11 small molecules, the gradients at In, Ga and Zn were on average 10 to 12% too small with the usual potentials, and 2 to 4% with semicore ones, which free the next s and p shells. With either they were about 4% too small at O, and 3% too large at H. In four cells of amorphous InGaZnO₄, semicore potentials raised In's by 10%, Ga's by 9% and Zn's by 4%. No value here is corrected for that. In five defects' cells with the usual potentials, a cutoff of 600 eV or four k-points moved an element's in r²SCAN by under 1% on average. No larger cell was tried, and no second code has repeated a film.", "lab_check": "Against seven measured couplings of Zn, Ga and O in crystalline oxides and hydroxides, r²SCAN's median miss was 20%, which misses our bar of 15%, LAK's 20% and HSE06's 18%. r²SCAN's were 20 to 26% too small at three Ga, 43% at the one Zn, and up to 17% too large at three O. With semicore potentials, which we tried afterwards, its median miss was 18%. We found none at In or H, or in a film.", "series": "Quadrupole couplings: single H atoms in oxygen vacancies in amorphous Ga₂O₃", "cell": {"name": "cell 4, site 179", "atoms_with_no_defect": "Ga72 O108", "side_Å": 12.82, "film's_density_g/cm³": 5.26}, "charge": "−1", "hydrogen_is": "H on metal", "metals_about_the_vacant_site_in_the_perfect_film": "Ga3", "atoms_within_4_Å_of_the_defect_or_described_below,_by_their_numbers_in_this_cell,_xyz_in_Å": "the vacant site: 0.03 -0.23 -0.43; H 179: 0.00 0.00 0.00; Ga 8: 1.33 -0.32 0.82; Ga 47: 0.47 -0.72 -1.95; O 120: -1.31 -1.35 -1.47; O 164: 2.12 -0.93 -1.01; O 167: 0.80 1.16 -2.26; Ga 66: -2.24 -0.96 0.20; O 174: 2.05 1.42 0.76; O 127: -0.99 -2.13 1.19; O 122: 0.56 -0.20 2.64; O 171: -2.39 0.41 1.61; Ga 22: 1.75 2.13 -1.06; O 75: 1.85 -2.04 1.39; O 103: 0.64 -2.19 -3.08; O 89: -1.65 2.99 -0.13; Ga 69: 0.11 -2.00 2.78; O 166: -1.89 1.22 -3.13; O 123: -3.34 1.23 -0.71; Ga 30: -2.87 2.14 1.00; O 72: 0.42 -3.95 -0.59; Ga 34: 2.04 -3.50 0.23; O 119: 1.23 3.68 -0.36; Ga 6: -2.34 2.51 -1.86; Ga 58: -2.14 -2.92 -2.29; Ga 49: -4.42 -1.75 -0.64", "about_this_form": ["A wider search in r²SCAN has since found a lower form at this site and charge.", "Its H is bonded as at charge +1, and metals nearby trap the two further electrons. Except in Ga-rich films with no In, such forms nearly always lie over their site's form at +1 in HSE06, even with the Fermi level at the conduction edge."], "nuclei": [{"nucleus": "²H of atom 179", "is": "an H on metal", "neighbours_(and_how_many_O_each_metal_has)": "Ga at 1.60 Å (4 O), Ga at 2.13 Å (4 O); nearest O at 2.39 and 2.53 Å", "C_Q_MHz": {"r²SCAN": 0.063, "LAK": 0.066, "HSE06": 0.064}, "η": {"r²SCAN": 0.25, "LAK": 0.25, "HSE06": 0.26}}, {"nucleus": "¹⁷O of atom 120", "is": "the most changed O within 4 Å", "neighbours_(and_how_many_O_each_metal_has)": "Ga at 1.95 Å (4 O), Ga at 1.95 Å (3 O), Ga at 1.96 Å (5 O)", "from_the_defect_Å": 2.04, "in_the_perfect_film": "Ga at 1.84 Å (4 O), Ga at 1.88 Å (4 O), Ga at 1.98 Å (5 O)", "moved_from_there_Å": 1.55, "in_the_perfect_film_in_r²SCAN": {"C_Q_MHz": 6.59, "η": 0.11}, "C_Q_MHz": {"r²SCAN": 6.3, "LAK": 5.98, "HSE06": 6.48}, "η": {"r²SCAN": 0.37, "LAK": 0.38, "HSE06": 0.37}}, {"nucleus": "⁷¹Ga of atom 8", "is": "the nearest metal to an H on metal", "neighbours": "O at 1.89, 1.89, 1.98 and 2.09 Å; H at 1.60 Å; nearest metal Ga at 2.85 Å", "from_the_defect_Å": 1.6, "in_the_perfect_film": "O at 1.87, 1.89, 1.92, 1.99 and 2.17 Å; nearest metal Ga at 2.90 Å", "moved_from_there_Å": 0.16, "in_the_perfect_film_in_r²SCAN": {"C_Q_MHz": -19.6, "η": 0.61}, "C_Q_MHz": {"r²SCAN": -16.0, "LAK": -16.1, "HSE06": -16.4}, "η": {"r²SCAN": 0.69, "LAK": 0.71, "HSE06": 0.7}}, {"nucleus": "⁷¹Ga of atom 49", "is": "a metal with a share of the trapped electrons", "neighbours": "O at 1.84, 1.90 and 1.96 Å; nearest metal Ga at 2.46 Å", "from_the_defect_Å": 4.71, "in_the_perfect_film": "O at 1.81, 1.84, 1.86 and 1.88 Å; nearest metal Ga at 2.81 Å", "moved_from_there_Å": 0.3, "s_electrons_gained_in_r²SCAN": 0.1, "in_the_perfect_film_in_r²SCAN": {"C_Q_MHz": -20.0, "η": 0.39}, "C_Q_MHz": {"r²SCAN": 28.2, "LAK": 29.0, "HSE06": 28.9}, "η": {"r²SCAN": 0.61, "LAK": 0.68, "HSE06": 0.63}}, {"nucleus": "⁷¹Ga of atom 66", "is": "a metal with a share of the trapped electrons", "neighbours": "O at 1.95, 1.97 and 1.98 Å; nearest metal Ga at 2.46 Å", "from_the_defect_Å": 2.45, "in_the_perfect_film": "O at 1.84, 1.84, 1.89 and 1.90 Å; nearest metal Ga at 3.17 Å", "moved_from_there_Å": 0.68, "s_electrons_gained_in_r²SCAN": 0.1, "in_the_perfect_film_in_r²SCAN": {"C_Q_MHz": 12.4, "η": 0.51}, "C_Q_MHz": {"r²SCAN": 24.9, "LAK": 25.7, "HSE06": 25.7}, "η": {"r²SCAN": 0.35, "LAK": 0.42, "HSE06": 0.38}}], "other_atoms_within_4_Å": {"columns": "the atom (and its neighbours), its distance from the defect in Å, C_Q in MHz in the perfect film in r²SCAN, the same here in r²SCAN, LAK and HSE06, and η here in r²SCAN", "rows": ["Ga 47 (4 O and 1 H, was 4 O) 1.66 -17.7 21.9 22.0 22.4 0.63", "O 164 (Ga3) 2.28 5.67 5.30 5.07 5.40 0.83", "O 167 (Ga3) 2.42 5.46 6.07 5.66 6.32 0.67", "O 174 (Ga3) 2.61 5.55 2.97 2.83 3.04 0.96", "O 127 (Ga3) 2.64 6.71 6.87 6.57 7.00 0.31", "O 122 (Ga3) 2.71 5.25 5.58 5.26 5.76 0.53", "O 171 (Ga3) 2.91 6.52 6.36 5.95 6.57 0.13", "Ga 22 (4 O) 2.95 -32.9 33.0 33.2 34.1 0.87", "O 75 (Ga4) 3.09 3.70 -3.21 -3.07 -3.33 0.85", "O 103 (Ga3) 3.35 5.84 5.88 5.68 5.98 0.37", "O 89 (Ga3) 3.42 3.76 3.87 3.62 3.98 0.23", "Ga 69 (5 O) 3.43 -24.3 -18.7 -18.8 -19.5 0.69", "O 166 (Ga3) 3.62 -5.81 -6.33 -6.00 -6.47 0.63", "O 123 (Ga3) 3.62 3.87 3.33 3.19 -3.39 0.98", "Ga 30 (5 O) 3.71 -9.7 10.2 10.1 10.6 0.57", "O 72 (Ga3) 3.74 3.87 3.30 3.21 3.31 0.69", "Ga 34 (4 O) 3.89 -19.6 -20.9 -20.8 -21.7 0.71", "O 119 (Ga2) 3.90 -4.34 -5.00 -4.73 -5.17 0.91", "Ga 6 (5 O) 3.90 -11.1 -11.3 -11.3 -11.6 0.62", "Ga 58 (5 O) 3.93 24.5 12.3 12.2 12.5 0.70"]}, "run_times": ["r²SCAN ground state, with core levels and field gradients, in VASP, 2 runs (180 atoms): 483 to 571 s each on 16 vCPUs (AMD EPYC, Intel Xeon).", "LAK ground state, with core levels and field gradients, in VASP (180 atoms): 861 s on 16 vCPUs (AMD EPYC).", "HSE06 ground state, with core levels and field gradients, in VASP (180 atoms): 3,058 s on 16 vCPUs (AMD EPYC)."]}